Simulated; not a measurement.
{"formula": "Ag5Zn", "space_group": "R-3c", "property": "optical response and colour of a metal", "method": {"name": "r²SCAN", "program": "dft", "known_error": "In our tests on 21 metals, its reflectance near 633 nm missed the measured one by 4 percentage points in the median, but by 19 to 28 in copper, TiN and AuAl₂, and in an earlier test by 38 in VN."}, "notes": ["The spectrum is that of independent particles, without local fields or spin–orbit coupling. The free electrons' damping isn't calculated, but taken as 0.1 eV. The transitions between bands are smeared by 0.1 eV, and their lifetimes, which would smooth peaks and dips, are left out.", "A reflectance is a flat surface's at normal incidence, and the colour is that of its mirror reflection in daylight. They and ε are means over polarisations. The film is free-standing and has that mean ε, and the sunlight is AM1.5G. The sphere is far smaller than the wavelength, and a value for a range is a mean over photon energy.", "r²SCAN puts the filled d bands of Ag too high, so any transitions from them begin too low, in a true metal by some tenths of an eV.", "The lowest plasmon is taken as the first energy at which ε₁ rises through zero with an ε₂ under 2, or under 5 if that zero is sharp."], "values": {"unscreened_plasma_energy_of_free_electrons_eV": 7.96, "least_unscreened_plasma_energy_over_polarisations_eV": 7.84, "polarisation_of_plasmon_and_onset": "none, as they are those of the mean ε", "lowest_plasmon_eV": null, "interband_onset_eV": null, "reflectance_percent": {"450 nm": 83, "550 nm": 91, "633 nm": 92, "650 nm": 92}, "permittivity_at_633_nm": {"ε1": -22, "ε2": 4.8}, "interband_ε2": {"0.5 eV": 48, "0.75 eV": 21, "1 eV": 21, "1.25 eV": 21, "1.5 eV": 13, "2 eV": 3.7, "3 eV": 1.9, "5 eV": 3.8}, "plasmonic_quality_−ε1/ε2_at_633_nm": 4.5, "colour_CIELAB": {"L*": 96, "a*": -2, "b*": 5, "C*": 6}, "sunlight_absorbed_by_an_opaque_piece_percent": 12, "daylight_through_a_10_nm_film_percent": 44, "width_of_hyperbolic_range_eV": 0.0, "absorption_of_a_small_sphere_in_water_um2_per_um3": {"400 to 700 nm": 26, "700 to 1350 nm": 1.3}, "mean_interband_ε2_from_800_to_2500_nm": 22}, "structure": {"cell": {"a": 4.974, "c": 28.136}, "sites": [["Ag", "12c", 0, 0, 0.1672], ["Ag", "18e", 0.3373, 0, 0.25], ["Zn", "6b", 0, 0, 0]], "relaxed_in": "r²SCAN", "starting_structure": "a calculated one from the Open Quantum Materials Database"}, "ground_state": {"method": "r²SCAN", "program": "dft", "energy_above_hull_meV_per_atom": 13, "magnetic_order": "none"}, "notes_on_the_results": {"notes": ["The free electrons' plasma energy is 7.96 eV (7.8 across c and 8.2 along c). The mean ε₁ first rises through zero at 7.07 eV, but with an ε₂ of 2.1 that is too damped to count as a plasmon. With such a loss a zero counts only if its width is under a fifth of its energy, and this one's width is 4.38 eV. The mean ε has no plasmon up to 22 eV.", "Up to 8 eV, the mean ε₂ of the transitions between bands has a local peak of 4.7 at 4.5 eV. It is already over 1 at 0.3 eV, the lowest energy that is looked at, so no onset is given.", "At 633 nm, depending on the polarisation, it reflects 91% across c and 94% along c, a contrast of 3 points.", "Between 0.5 and 5 eV, a small sphere of it in water absorbs with its most prominent peak at 3.17 eV, where its cross-section for each volume is 163 μm² per μm³ and ε is −3.8 + 1.7i for the polarisation that absorbs most. The sphere's plasmon needs ε₁ near −3.5 and a small ε₂.", "From 7.02 eV to 7.16 eV, ε₁ is negative for one polarisation and positive for another. But to count as hyperbolic it has to be larger in size than ε₂ in both, and no such range is 0.05 eV wide. Within that stretch it comes nearest at 7.09 eV, where ε is 0.07 + 2.0i across c and −0.07 + 2.1i along c."]}, "run_times": {"this_property": ["r²SCAN single point with independent-particle optics (12 atoms, 392 k-points, 170 bands, k·p interpolation between the k-points): 2.2 min on 4 vCPUs (Intel Xeon)."]}}